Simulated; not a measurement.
{"formula": "TlInBrCl", "space_group": "R3m", "property": "effective masses", "method": {"name": "r²SCAN+rVV10 without spin–orbit coupling or phonons, as the bare bands' conductivity masses, averaged over each edge's carriers at 300 K", "program": "The DFT code and BoltzTraP2 26.3.1", "known_error": "In our tests against HSE06 with spin–orbit coupling, r²SCAN's mean masses were 8% off for the electrons of 12 semiconductors and 13% off for the holes of nine, which were mostly too light."}, "notes": ["A carrier's mass is the harmonic mean over directions.", "The distance to the next band is the least at one k-point, among the states within 0.1 eV of the edge.", "Spin–orbit coupling on its heavy atoms can change the masses markedly.", "Coordinates of k are in the reciprocal axes of the conventional cell.", "The remaining notes are on the crystal's structure and ground state.", "Without spin–orbit coupling, the gap in r²SCAN+rVV10 of a halide of Tl or Pb is typically about 10% too narrow.", "With spin–orbit coupling a gap in r²SCAN+rVV10 is usually too narrow, so it needn't be nearer the real one than the gap without."], "values": {"electron_mass_mₑ": 0.56, "electron_masses_by_direction_mₑ": {"in the ab plane": 0.48, "along c": 0.83}, "electron_density_of_states_mass_mₑ": 1.2, "effective_density_of_conduction_states_at_300_K_per_cm3": 3.3e+19, "conduction_bottom_at": "zone-boundary point k = (0.5, 0, 0.5)", "distance_to_the_next_conduction_band_eV": 1.71, "hole_mass_mₑ": 0.4, "hole_masses_by_direction_mₑ": {"in the ab plane": 0.59, "along c": 0.24}, "hole_density_of_states_mass_mₑ": 0.42, "effective_density_of_valence_states_at_300_K_per_cm3": 6.9e+18, "valence_top_at": "Γ", "distance_to_the_next_valence_band_eV": 2.06}, "structure": {"cell": {"a": 4.361, "c": 24.214}, "sites": [["Tl", "3a", 0, 0, 0], ["In", "3a", 0, 0, 0.1603], ["Br", "3a", 0, 0, 0.5791], ["Cl", "3a", 0, 0, 0.7477]], "relaxed_in": "r²SCAN+rVV10", "starting_structure": "a calculated one from the Alexandria database"}, "ground_state": {"method": "r²SCAN+rVV10", "program": "dft", "energy_above_hull_meV_per_atom": 83, "magnetic_order": "none"}, "run_times": {"this_property": ["r²SCAN+rVV10 single point with band energies, 4 runs (4 atoms, 81 k-points): from 5 s (bands at 50 k-points) to 48 s (bands at 215 k-points) on 4 vCPUs (Intel Xeon), summing to 85 s.", "r²SCAN+rVV10 single point with band energies, 2 runs (4 atoms, 81 k-points, bands at 320 k-points): 8 s each on 16 vCPUs (Intel Xeon).", "BoltzTraP2, band interpolation and Boltzmann transport (4 atoms, 2 bands, 481 irreducible k-points): 16 s on 4 vCPUs (AMD EPYC).", "Together these used 11 vCPU-minutes."]}}